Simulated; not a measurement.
{"formula": "TiRh", "space_group": "P4/mmm", "property": "relaxed structure and ground state", "method": {"name": "revPBE+D3", "program": "dft", "in_general": "The crystal is relaxed with density functional theory in a plane-wave PAW code, using revPBE+D3, with spin. That is revPBE, a GGA functional, with the D3(BJ) correction for dispersion forces. DFT starts from a learned potential's guess (PET-MAD or PET-OMat) where that lies near the starting structure, and from the starting structure too where the guess goes far. A few collinear magnetic orders are tried wherever a moment survives, and the relaxation keeps the starting symmetry unless such an order lowers it. All this is at 0 K, for perfectly ordered crystals, without zero-point energy, spin–orbit coupling or a Hubbard U."}, "values": {"volume_Å3_per_atom": 14.16, "density_g_per_cm3": 8.84, "formation_energy_eV_per_atom": -0.769, "band_gap_eV": 0.0, "magnetic_order": "none"}, "structure": {"cell": {"a": 2.905, "c": 3.356}, "sites": [["Ti", "1a", 0, 0, 0], ["Rh", "1d", 0.5, 0.5, 0.5]], "relaxed_in": "revPBE+D3", "starting_structure": "a calculated one from the Materials Project", "before_relaxation": {"space_group": "P4/mmm", "cell": {"a": 2.941, "c": 3.411}, "sites": [["Ti", "1a", 0, 0, 0], ["Rh", "1d", 0.5, 0.5, 0.5]]}}, "notes_on_the_results": {"notes": ["Relaxed TiRh: space group P4/mmm, 2 atoms in the primitive cell, 14.16 Å³ per atom, 8.84 g/cm³", "Neighbours: Ti has 8 Rh at 2.65 Å and 6 Ti (4 at 2.90 and 2 at 3.36 Å). Rh has 8 Ti at 2.65 Å and 4 Rh at 2.90 Å [cuboctahedron].", "Formation energy: −0.769 eV per atom, from ω-Ti (space group P6/mmm; revPBE+D3 puts this form 19 meV per atom lower than hcp Ti) and fcc Rh (space group Fm-3m).", "Magnetism: no moments. No lower state came from starting with parallel or opposed spins.", "Band gap (revPBE+D3): none, so it is a metal. The density of states at the Fermi level, averaged over about 0.1 eV, is 1.27 per eV per atom."]}, "run_times": {"this_calculation": ["revPBE+D3 single point, 16 runs: from 3 s (2 atoms, 288 k-points, spin-polarised) to 7 s (4 atoms, 900 k-points, spin-polarised, light settings) on 4 vCPUs, summing to 85 s.", "revPBE+D3 relaxation, 2 runs (2 atoms): 6 s (2,880 k-points, 5 steps) and 10 s (7,168 k-points, 4 steps) on 4 vCPUs (Intel Xeon).", "revPBE+D3 single point with band energies (2 atoms, 1,536 k-points, bands at 613 k-points): 5 s on 4 vCPUs (Intel Xeon).", "s-dftd3, D3 dispersion energies at several volumes (2 atoms): 1 s on 4 vCPUs (AMD EPYC).", "Together these used 7.1 vCPU-minutes."]}}